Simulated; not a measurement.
{"formula": "Cr3B7O13Cl", "space_group": "F-43c", "property": "effective masses", "method": {"name": "r²SCAN+U without spin–orbit coupling or phonons, as the bare bands' conductivity masses, averaged over each edge's carriers at 300 K", "program": "The DFT code and BoltzTraP2 26.3.1"}, "notes": ["The distance to the next band is the least at one k-point, among the states within 0.1 eV of the edge.", "The masses are averaged over magnetic domains.", "The moments are held in their order, which a real crystal may have lost at 300 K. Another order, even of nearly the same energy, can halve or double a heavy mass.", "These masses can depend strongly on the U, and with the same U two codes differed by a quarter in one of our tests. Real carriers in such a crystal may hop as small polarons, which are left out.", "The remaining notes are on the crystal's structure and ground state.", "In our tests on oxides, the gap in r²SCAN with a U missed measured ones by 0.5 eV on average, and was about as often too wide as too narrow.", "r²SCAN+U can choose the wrong magnetic order, or give one to a crystal that really has none."], "caution": "Some of these results are doubtful; see the notes after them.", "values": {"electron_mass_mₑ": 31, "electron_density_of_states_mass_mₑ": 21, "effective_density_of_conduction_states_at_300_K_per_cm3": 2.4e+21, "conduction_bottom_at": "X", "distance_to_the_next_conduction_band_of_its_spin_eV": 0.0, "hole_mass_mₑ": 34, "hole_density_of_states_mass_mₑ": 33, "effective_density_of_valence_states_at_300_K_per_cm3": 4.7e+21, "valence_top_at": "L", "distance_to_the_next_valence_band_of_its_spin_eV": 0.0}, "structure": {"cell": {"a": 12.114}, "sites": [["Cr", "24c", 0, 0.25, 0.25], ["B", "24d", 0.25, 0, 0], ["B", "32e", 0.08, 0.08, 0.08], ["O", "8a", 0, 0, 0], ["O", "96h", 0.0189, 0.0966, 0.1797], ["Cl", "8b", 0.25, 0.25, 0.25]], "relaxed_in": "r²SCAN+U (U = 1 eV on Cr)", "starting_structure": "a measured one from the Crystallography Open Database"}, "ground_state": {"method": "r²SCAN+U", "program": "dft", "energy_above_hull_meV_per_atom": 0, "magnetic_order": "antiferromagnetic"}, "notes_on_the_results": {"notes": ["The gap of these bands, 2.73 eV, is well under HSE06's, 4.60, but HSE06 can overstate the gaps of such compounds, so either may be the nearer.", "A check of the slopes at some points suggests that the interpolation makes the holes about 10% too heavy.", "The remaining notes are on the crystal's structure and ground state.", "The lowest calculated mixture of competing phases rests on the fitted energy of Cr, with which that metal's compounds are usually off by 0.1 eV for each of its atoms, and seldom by over 0.3. Alloys and other metal-rich compounds of Cr are left out in r²SCAN+U, and one of them might lower the mixture."], "on_the_method": {"known_error": "We have no test on magnets or on bands as narrow as its electrons' and holes', whose masses depend strongly on the functional and the U, and whose real carriers often hop as small polarons."}}, "run_times": {"this_property": ["r²SCAN+U single point with band energies, 4 runs (48 atoms, 5×5×5 k-mesh, spin-polarised): from 70 s (bands at 23 k-points) to 7.4 min (bands at 320 k-points) on 16 vCPUs (AMD EPYC), summing to 18 min.", "BoltzTraP2, band interpolation and Boltzmann transport (48 atoms, 12 bands, 130 irreducible k-points): 6 s on 4 vCPUs (AMD EPYC).", "Together these used 4.7 vCPU-hours."]}}